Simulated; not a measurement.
{"formula": "HgSe", "space_group": "F-43m", "property": "the elastic constants, and the bulk, shear and Young's moduli", "method": {"name": "small strains, starting from the crystal as relaxed in RPBE", "program": "our DFT code", "run_in": "RPBE", "as_run": ["Our DFT code strained the relaxed crystal, in RPBE."], "in_general": "The cell is strained slightly along each independent direction, its atoms are relaxed, and the elastic constants are read from the stresses, in the ground state's own method and magnetic order. The moduli are Hill's means for a dense polycrystal at 0 K. They say how a perfect crystal gives at first, and nothing of when it yields or breaks. Our DFT code, VASP or ABINIT gives the forces and stresses, and our own scripts fit the constants to them. Outside our DFT code they also relax the atoms, and they correct VASP's stress for its cutoff."}, "notes": ["Our DFT code strained the relaxed crystal, in RPBE."], "structure": {"cell": {"a": 6.354}, "sites": [["Hg", "4a", 0, 0, 0], ["Se", "4c", 0.25, 0.25, 0.25]], "relaxed_in": "RPBE", "starting_structure": "a measured one from the Crystallography Open Database"}, "values": {"bulk_modulus_in_GPa": 36, "shear_modulus_in_GPa": 14, "Young's_modulus_in_GPa": 37}, "notes_on_the_results": {"notes": ["Elastic constants in GPa (atoms relaxed under strains of about 2%): C₁₁ = 45.9, C₁₂ = 30.9, C₄₄ = 20.6.", "A polycrystal, by Hill's mean: bulk modulus 35.9 GPa, shear modulus 13.7 GPa, Young's modulus 36.6 GPa, Poisson's ratio 0.33."]}, "run_times": {"this_calculation": ["Our DFT code, RPBE relaxation in a fixed cell for the elastic constants, 2 runs (2 atoms, 18×18×18 k-mesh, 3 steps): 17 to 18 s each on 16 vCPUs (Intel Xeon)."]}}